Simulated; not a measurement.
{"step": "CHCHO* → C2H2* + O*", "face": "Mo(111)", "about": "Part of a network of reactions for the thermal atomic layer deposition of Mo on itself. The slab was cut from the crystal at rev-vdW-DF2's lattice (a = 3.149 Å), and is 9.7 Å thick, with its lowest 50% of atoms held. In rev-vdW-DF2 its surface energy is 8% above that of the lowest face that was tried, (110). In rev-vdW-DF2's tests of this slab with Cl, CO and an adatom, a finer k-mesh than the energies' moved an energy of adsorption by up to 0.03 eV (1.5%), a wider cell (where the site was the same) by 0.010 eV (0.6%), and more held layers by 0.06 eV (3.7%), where the percentages are of those energies' mean size.", "method": "Plane-wave PAW DFT in our DFT code. rev-vdW-DF2 made the structures and vibrations, from starts that learned potentials proposed, and r²SCAN+rVV10, optB88-vdW and RPBE are single points on those structures. optB88-vdW is close kin to rev-vdW-DF2, so their agreement shows little, and RPBE has no dispersion, so it binds large fragments too weakly. A star marks what is adsorbed. Each fragment is alone in its cell on a clean face, where a film that grows is crowded and rough. Energies are electronic, with no zero-point energy unless they say so. The slab is Mo84, with its lowest 42 atoms held, in a cell of 1.20 nm² by 25 Å, with a dipole correction. Its k-mesh is 2×2 shifted for structures and 3×3 shifted for energies, which are extrapolated from a Gaussian smearing of 0.2 eV. Each energy had a search for lower electronic states. rev-vdW-DF2's also tested for a magnet, and the other methods have spin only where it found one. Wavenumbers are with the slab held still, so by the reduced mass the stretch of a bond to one of its atoms is too low, by up to about half where that atom is much the lighter. Reactants and products are each at their lowest found, and apart, from runs that aren't among those timed here. Atoms count as bonded within 1.22 times the sum of their covalent radii plus 0.1 Å, and hollows of different stacking aren't told apart.", "search": "The learned potential PET-MAD began 18 scans and 40 guesses with the bonds half made, and refined the lowest, which it also tried at 24 other places. Another learned potential climbed from 32 copies of the lowest tops. DFT tried 3 of the lowest paths, and a lower one may exist. Moves between sites and conformers are taken to be faster than the step. One calculator jumped between all these structures, which is the likely cause of any warning on its trajectory's energy.", "known_errors": ["Against 15 barriers of small molecules on Ru, Rh, Ir and NiAl, derived from measurements (three are those of functionals that match molecular beams, one of them RPBE), the mean absolute error was 0.41 eV (46% of the mean size) in rev-vdW-DF2, 0.50 (55%) in r²SCAN+rVV10, 0.35 (39%) in optB88-vdW and 0.16 (18%) in RPBE. On average rev-vdW-DF2 put the 7 from the gas 0.56 eV (77%) too low, the 5 splittings on the surface 0.29 eV (31%) too low and the 3 recombinations 0.28 eV (22%) too high. In rev-vdW-DF2, 29 differences between them of over 0.2 eV (0.87 on average) were 58% off, and 86% had the right sign. So rev-vdW-DF2 missed our pass mark (0.2 eV and 25%, with differences under 50% off and 85% right in sign). RPBE met it. Trends between faces are barely tested. No measured case had a halogen, a precursor or a large ligand, or was on Mo or a silicide.", "A random 162 steps were searched again on PET-MAD alone, about three times as hard and from another seed. In rev-vdW-DF2 its top was over 0.1 eV lower (about 14% of a typical barrier) in 24, and that much higher in 11. Only 10 of the lower ones were converged saddles that lead to the products, and those were at most 0.5 eV lower.", "As a test of the program alone, VASP made r²SCAN+rVV10 single points on the same structures for 1099 steps of smaller fragments without spin. Its barriers differed from our DFT code's by a mean 0.004 eV (0.6% of their mean size), and by at most 0.03."], "outcome": "The top is a saddle that was converged on DFT's forces, with a negative curvature along its mode. DFT relaxations from its two sides gave the structures before and after it. Those could stop at 0.05 eV/Å, so either may be a shelf and no true minimum.", "top_above_the_reactants_eV": {"rev-vdW-DF2": 0.66, "r²SCAN+rVV10": 0.68, "optB88-vdW": 0.77, "RPBE": 0.96, "range": "0.30 eV, 39% of their mean size (0.11 eV without RPBE)"}, "reaction_energy_eV": {"rev-vdW-DF2": -1.26, "r²SCAN+rVV10": -1.38, "optB88-vdW": -1.05, "RPBE": -0.73, "range": "0.65 eV, 59% of their mean size (0.33 eV without RPBE)", "signs": "agree"}, "rates": {"about": "By transition-state theory, at kT/h over the highest in free energy of the top and the two sides, with no tunnelling, diffusion or count of equivalent paths. Where two fragments meet, a constant is per site, and is to be multiplied by both coverages. The adsorbate's atoms vibrate harmonically on a rigid slab, with imaginary modes and those under 50 cm⁻¹ raised to that, which understates the entropy of what is loosely bound.", "°C": [200, 300, 400], "forward": {"rev-vdW-DF2_zero_point_change_to_the_top_eV": -0.12, "rev-vdW-DF2_prefactor_over_the_top_at_300_°C_per_s": "2.5e+12", "log10_rate_constant_per_s": {"rev-vdW-DF2": [6.5, 7.6, 8.4], "r²SCAN+rVV10": [6.3, 7.4, 8.2], "optB88-vdW": [5.4, 6.6, 7.5], "RPBE": [3.4, 5.0, 6.2], "range": [3.1, 2.6, 2.2], "range_without_RPBE": [1.1, 1.0, 0.9]}}, "backward": {"rev-vdW-DF2_zero_point_change_to_the_top_eV": 0.0, "rev-vdW-DF2_prefactor_over_the_top_at_300_°C_per_s": "1.2e+13", "log10_rate_constant_per_s": {"rev-vdW-DF2": [-7.5, -3.8, -1.3], "r²SCAN+rVV10": [-8.9, -5.0, -2.3], "optB88-vdW": [-6.3, -2.9, -0.5], "RPBE": [-4.9, -1.7, 0.5], "range": [4.0, 3.3, 2.8], "range_without_RPBE": [2.6, 2.1, 1.8]}}}, "in_rev-vdW-DF2": {"apart": {"CHCHO*": "C to 3 Mo; O to 1 Mo", "C2H2*": "C to 4 Mo (×2)", "O*": "O to 4 Mo"}, "along_the_path": {"before": {"eV_against_the_top_on_the_structures_mesh": -0.47, "parting_C3–O5_Å": 1.42, "bonded": "C to 4 Mo; H to 1 Mo; C to 1 Mo; O to 2 Mo"}, "top": {"eV_against_the_top_on_the_structures_mesh": 0.0, "parting_C3–O5_Å": 1.93, "bonded": "C to 4 Mo; H to 1 Mo; C to 1 Mo; O to 2 Mo"}, "after": {"eV_against_the_top_on_the_structures_mesh": -1.68, "parting_C3–O5_Å": 2.94, "bonded": "C to 4 Mo (×2); O to 4 Mo"}}, "at_the_top": {"bonds_to_the_slab_Å": {"C1–Mo(s)": [2.28, 2.36, 2.36, 2.38], "H2–Mo(s)": [2.02], "C3–Mo(s)": [2.07], "O5–Mo(s)": [1.97, 2.03]}, "own_bonds_Å": {"C1–H2": 1.17, "C1–C3": 1.43, "C3–H4": 1.09}, "bader_charge_e": -1.82, "bader_charges_e": {"C1": -0.65, "H2": -0.06, "C3": -0.21, "H4": 0.07, "O5": -0.97}, "work_function_eV": {"clean": 4.27, "with_it": 4.24}, "d_band_centre_of_the_bonded_atoms_when_clean_eV": -0.16, "largest_move_of_a_slab_atom_Å": 0.17, "wavenumbers_cm-1": "379i 173 236 318 366 408 466 508 548 867 988 1103 1299 2247 3042", "structure_Å": "C1 0.00 0.00 0.72; H2 0.77 -0.44 1.47; C3 -1.20 0.31 1.42; H4 -1.34 0.24 2.50; O5 -2.57 -1.04 1.18; Mo(s) -0.48 -0.58 -1.43; Mo(s) 1.23 1.43 -0.70; Mo(s) -1.29 1.86 0.06; Mo(s) 2.01 -1.07 0.01; Mo(s) -3.09 -0.13 -0.57; Mo(s) -2.16 -2.61 0.07"}}, "run_times": ["a search for a fragment's poses with the learned potential PET-MAD (89 atoms): 361 s on 16 vCPUs (AMD EPYC).", "a search for a step's saddles with the learned potential PET-MAD (89 atoms): 573 s on 16 vCPUs (AMD EPYC).", "rev-vdW-DF2 search for a saddle and its ends in our DFT code, with the learned potential PET-MAD choosing the steps (89 atoms): 1,127 s on 16 vCPUs (AMD EPYC).", "rev-vdW-DF2 relaxation of a slab in our DFT code (84 atoms): 71 s on 16 vCPUs (Intel Xeon).", "rev-vdW-DF2 single point on a slab in our DFT code, with a search for lower electronic states, 3 runs (84 to 89 atoms): 55 to 962 s each on 16 vCPUs (AMD EPYC, Intel Xeon).", "r²SCAN+rVV10 single point on a slab in our DFT code, with a search for lower electronic states, 2 runs (84 to 89 atoms): 183 to 273 s each on 16 vCPUs (AMD EPYC).", "optB88-vdW single point on a slab in our DFT code, with a search for lower electronic states, 2 runs (84 to 89 atoms): 81 to 91 s each on 16 vCPUs (Intel Xeon).", "RPBE single point on a slab in our DFT code, with a search for lower electronic states, 2 runs (84 to 89 atoms): 138 to 168 s each on 16 vCPUs (Intel Xeon).", "searches for saddles and their ends with a learned potential, and not DFT (89 atoms): 25 s on one shared H100.", "rev-vdW-DF2 force constants of an adsorbate by finite differences in our DFT code (89 atoms): 1,305 s on 16 vCPUs (Intel Xeon)."]}